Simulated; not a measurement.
{"formula": "CsSrF3", "space_group": "Pm-3m", "property": "relaxed structure and formation energy", "method": {"name": "r²SCAN", "program": "dft", "known_error": "On oxides and halides in our tests, it missed measured formation enthalpies by 0.07 eV per atom and volumes by 1% on average. Its competing phases and elements may have used any of our builds. Put on one zero, their energies agreed within 0.13 meV per atom in nine of ten, but about one magnetic run in fifty ended in another state."}, "notes": ["The hull is built from a list of measured and predicted phases of these elements, in the same method. Most of those were relaxed by a learned potential and then loosely by DFT, which in a few left the potential's cell as it was.", "The formation energy is relative to bcc Cs, fcc Sr (ferromagnetic in r²SCAN, unlike the real metal; the moments lower that metal by about 8 meV per Sr atom) and F₂ molecules.", "The gap of a halide in r²SCAN is typically 25 to 35% too narrow, by our tests."], "caution": "Some of these results are doubtful; see the notes after them.", "values": {"formation_energy_eV_per_atom": -3.669, "energy_above_hull_meV_per_atom": 18, "cohesive_energy_eV_per_atom": 4.69, "band_gap_eV": 7.18, "gap_is_direct": true, "least_direct_gap_eV": 7.18, "density_g_per_cm3": 4.26, "volume_Å3_per_atom": 21.61, "magnetic_order": "none", "dimensions_of_bonding": 3, "is_polar": false, "nearest_neighbours_Å": {"Sr–F": 2.38, "Cs–F": 3.37}, "neighbours": {"Cs": "12 F at 3.37 Å [CsF₁₂ cuboctahedron]", "Sr": "6 F at 2.38 Å [SrF₆ octahedron]", "F": "2 Sr at 2.38 Å (180° apart) and 4 Cs at 3.37 Å"}, "lowest_mixture_of_other_formulas": [{"formula": "SrF2", "space_group": "Fm-3m", "share_of_atoms": 0.6, "formation_energy_eV_per_atom": -4.24, "structure_is_from": "the Materials Project"}, {"formula": "CsF", "space_group": "Fm-3m", "share_of_atoms": 0.4, "formation_energy_eV_per_atom": -2.856, "structure_is_from": "the Materials Project"}], "energy_above_that_mixture_meV_per_atom": 18}, "structure": {"cell": {"a": 4.763}, "sites": [["Cs", "1a", 0, 0, 0], ["Sr", "1b", 0.5, 0.5, 0.5], ["F", "3c", 0, 0.5, 0.5]], "relaxed_in": "r²SCAN", "before_relaxation": {"source": "a calculated one from the Materials Project", "space_group": "Pm-3m", "cell": {"a": 4.763}, "sites": [["Cs", "1a", 0, 0, 0], ["Sr", "1b", 0.5, 0.5, 0.5], ["F", "3c", 0, 0.5, 0.5]]}}, "notes_on_the_results": {"notes": ["A learned potential took the relaxation's first steps, and DFT finished it. Its relaxation looked for no distortion of lower symmetry, except any that an order of spins or orbitals brings. A separate calculation of its harmonic phonons, in the same method, gave an imaginary mode. That may mean that the crystal would distort at 0 K. These values are for the structure as given.", "Through its 6 F, Sr shares corners with 6 Sr (Sr–F–Sr 180°). That count leaves out Cs.", "Another structure of this formula, one from OQMD in space group Pnma, lies 3 meV per atom below the crystal, which counts as a tie, and has nearly the same volume.", "The relaxed crystal is itself among the listed phases, one from the Materials Project, and the Materials Project or the COD lists a sample in its space group.", "No moments survive from a start with parallel spins.", "The band gap is direct, at Γ."]}, "run_times": {"relaxation_and_ground_state": ["r²SCAN single point, 2 runs (5 atoms): 7 s (5×5×5 k-mesh, spin-polarised) and 7 s (500 k-points) on 4 vCPUs (AMD EPYC).", "r²SCAN relaxation (5 atoms, 5×5×5 k-mesh, 2 steps): 5 s on 4 vCPUs (AMD EPYC).", "r²SCAN single point with band energies, 2 runs (5 atoms, 5×5×5 k-mesh): 5 s (bands at 8 k-points) and 7 s (bands at 36 k-points) on 4 vCPUs (AMD EPYC).", "Together these used 2.1 vCPU-minutes."]}}